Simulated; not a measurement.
{"subject": "ZnO with As on 2.78% of the Zn sites (1.2×10²¹ cm⁻³)", "series": ["Dopants on 2.78% of the Zn sites of ZnO (1.2×10²¹ cm⁻³)", "As on Zn in ZnO"], "host": {"name": "ZnO", "space_group": "P6_3mc", "conventional_vectors_ang": {"a": [3.235, 0.0, 0.0], "b": [-1.618, 2.802, 0.0], "c": [0.0, 0.0, 5.212]}, "about": "Its lattice was relaxed beforehand in our DFT code, with r²SCAN.", "conduction_edge_at": "Γ", "valence_edge_at": "Γ"}, "cell": {"about": "One neutral dopant in a periodic cell with the undoped lattice, so the dopants form an ordered array, all of them substitutional, with no pairs, clusters or compensating defects. It doesn't show whether so much can be dissolved, or how much of it would be active in a real sample. In particular, one neutral dopant can't form a negative DX centre by taking another's electron.", "formula": "Zn35O36As", "nearest_dopants_apart_ang": 9.7, "vectors_ang": [[9.706, 0.0, 0.0], [4.853, 8.406, 0.0], [0.0, 0.0, 10.423]]}, "structure": {"method": "r²SCAN in VASP 6.6.1 (our patched build), on a k-mesh of 3×3×3, through Γ, with our own optimiser. PBEsol first relaxed 6 starts with no symmetry in a cell of 72 atoms: the dopant on its site, with its neighbours moved out or in, with a bond broken in either of two ways, and shaken. r²SCAN then relaxed the lowest few there, each with the symmetry that it nearly had, and the best once more with no symmetry and a bond stretched. That search was repeated in a cell of 32 atoms, where free electrons cost more, and its best form, if new, was tried too. A form with less symmetry is taken only if it's lower by about 0.03 eV. In r²SCAN, a dopant whose valence differs from the replaced atom's began with a moment, and unless one is given lost it, or was lower without it. A hybrid's own relaxation, which wasn't run, might trap a carrier that this leaves free.", "known_error": "The search can miss a lower form for a dopant with two or more spare electrons. ", "site": "Zn site, beside 4 O", "point_group": "m", "keeps_the_site's_symmetry": false, "dopant's_move_ang": 0.15, "bonds_ang": ["O 1.834", "O 1.834", "O 1.849", "O 2.670"], "the_replaced_atom's_bonds_ang": ["O 1.971", "O 1.971", "O 1.971", "O 1.978"], "atoms_near_the_dopant_ang": ["As 0.000 0.000 0.000", "O 0.191 1.742 -0.541", "O 1.604 -0.706 -0.541", "O 0.252 0.145 1.826", "O -2.156 -1.245 -0.967", "Zn -1.501 -0.866 2.554", "O 0.071 0.041 -3.221", "Zn -1.598 -2.817 -0.077", "Zn -3.239 0.024 -0.077", "Zn 1.728 -2.760 -0.027", "Zn -1.526 2.876 -0.027", "Zn 0.134 1.920 -2.670", "Zn 1.730 -0.844 -2.670", "Zn -1.593 -0.920 -2.749", "Zn 0.164 2.036 2.639", "Zn 1.845 -0.876 2.639", "Zn 1.814 2.823 0.043", "Zn 3.352 0.159 0.043", "O -1.458 -2.706 1.900", "O -3.072 0.091 1.900", "O 0.105 -3.632 -0.668", "O -3.093 1.907 -0.668", "O 1.773 -2.694 1.930", "O -1.446 2.882 1.930", "O 1.795 2.880 1.992", "O 3.391 0.114 1.992", "O 3.397 1.961 -0.674"], "other_forms": [{"energy_over_it_eV": 0.29, "site": "Zn site, beside 4 O", "point_group": "3m", "keeps_the_site's_symmetry": true, "dopant's_move_ang": 0.17, "bonds_ang": ["O 1.873", "O 2.041", "O 2.041", "O 2.041"]}], "notes": ["Another site or form lies close, and the other methods might prefer it."]}, "lattice_strain": {"method": "r²SCAN in VASP 6.6.1 (our patched build): the doped cell's stress, less the undoped cell's and corrected for the plane waves' cutoff and the forces left on its atoms, over the host's stiffness. This is the strain that would free the cell, to first order, averaged over the dopant's orientations. It includes the free carriers' own effect. The bands below are at the undoped lattice, and the gap's further change is the undoped host's under this strain, in r²SCAN.", "known_error": "Against measured lattices, for 17 dopants in Si, Ge, diamond, GaAs, GaSb and two oxides, the median error in the strain over the dopants' density was 0.25 Å³, or 9%, with every sign right, which passed our check. In those oxides, Nb's in SrTiO₃ was 1% too large, and Sn's in In₂O₃ 37% too small. It has no layered host.", "mean_linear_strain_percent": 0.31, "by_axis_percent": {"across c": 0.343, "along c": 0.242}, "linear_strain_over_the_dopants'_density_ang3": 2.63, "gap's_further_change_eV": -0.013}, "bands": {"method": "Each method is a self-consistent run in VASP 6.6.1 (our patched build) on the structure above, with a Gaussian smearing of 0.08 eV and no spin–orbit coupling. Our own script unfolds its orbitals by projecting them on the host's Bloch states. A doped cell's band edge is where most of the weight of the host's edge state has gone, so the dopant's own states may lie in the gap beyond it. Where the dopant splits degenerate states, an edge or valley is the mean of those that fold onto one k-point of the cell. Changes are from the same cell with no dopant, and an edge's own shift is against the mean potential at the cores of the host's atoms beyond the dopant's neighbours. A share on an atom is that of the weight within all the atoms' spheres. Carriers count as free where over half of their orbital (or 35%, if that gives a whole number of them) lies on the host's few states nearest the edge, or nearly all on its nearest dozen, and the edge itself holds some. Two filled orbitals that share one such state evenly count as one. The plane waves reach 430 eV, with the PAW files As_GW, O_GW and Zn_GW. The undoped host's Fermi surface for that many carriers comes from fine k-meshes of its primitive cell, in the same method, at 0 K, and gives the rigid bands' values. The unfolded band's shift and slope at one pair of k-points then give the values with the dopant, and those with the same carriers in a uniform background in its place. Those points lie away from the array's Bragg planes, on HSE06's surface for the nearest of 0.5, 1, 2 or 3 carriers in the cell. An ordered array also slows an orbital just by mixing in the host's states that it folds nearby, as a random alloy wouldn't. So the slope is divided by that which the same mixture of up to 14 of the nearest would have in the rigid bands. The Fermi level and the edges keep the array's repulsion between those states, except among nearly level ones, whose mean is taken. The optical mass is ne²/ε₀ωp², with ωp unscreened, so a measured plasma edge lies lower by about √ε∞. It has no enhancement by phonons. None of these functionals has the carriers' dynamical screening, which narrows a real doped crystal's gap, and only the hybrid has part of their exchange. The absorption edge is the lowest vertical transition that the carriers don't block, whether or not it's allowed, with no excitons or band tails. The band that holds no carriers is taken to shift as its edge does. The array folds host states near the conduction edge onto each other, and the dopant's self-consistent potential mixes them. The scattering potential is the root-mean-square matrix element between those that first become nearly level, about 1.05 eV from the edge and 0.60 Å⁻¹ apart, times the cell's volume. Where a second band is nearly level at the same wavevector, the mean includes the element with it too, which may be zero by symmetry. In the Born approximation the rate of scattering between them goes as its square. It isn't a mobility, and says nothing of scattering between other states. It's left out where the dopant mixes them strongly with further levels. Levels are from the doped cell's valence edge, and their ranges are over the k-points that were run. The dopant's own are the states with over a quarter of their weight on it, within the energies that were looked at.", "known_error": "The masses missed our check against measured plasma energies: for 10 pairs of host and dopant, HSE06's median error was 32%, and the meta-GGAs' 19 to 34%. In HSE06, Mo in In₂O₃ got no mass, and counts as a miss. P in Ge was within 1%, Sn in In₂O₃ about 10% too light, C in GaAs 45% too heavy, and Nb in SrTiO₃ 65% too light. Two labs' masses for Al in ZnO themselves differ by a factor of 1.8. The rise of the absorption edge, or of the Fermi level over the valence edge, missed our check: for 10 donors in oxides and GaN, HSE06's was always above the measured one, by a median of 0.24 eV, or 82%, and the meta-GGAs' by 0.23 to 0.29 eV. It had the right order in 39 of the 41 pairs of one lab's samples that differ by over 0.05 eV. The gap's narrowing by carriers missed our check: for Si in β-Ga₂O₃ and Zn in GaAs, HSE06 gave only about 12% of that inferred from measurements, and the meta-GGAs about 5%. Which of a dopant's carriers are bound, and its own levels, weren't checked against measurements, and one dopant in a cell can't be a mixture of charge states. Mo on 6.25% of In₂O₃'s In sites has no free electrons here in HSE06, though measured Mo-doped films have 2 to 5×10²⁰ cm⁻³. In our tests on F in ZnO and Al in Si, a cutoff of 620 eV with finer grids moved the meta-GGAs' change of gap, Fermi level and mass by at most 1%. For Al in 54 atoms of Si, a finer k-mesh moved HSE06's by 3%, 1% and under 1%. The array's shape matters. For 147 dopants in two shapes of cell, scaled to one concentration, r²SCAN's change of gap differed by a median of 0.012 eV (28% of it), and for one in ten by over 0.04 eV, or more than its own size. Between two shapes of cell, for 120 donors and acceptors in r²SCAN, the dopant's effect on the Fermi level differed by a median of 0.006 eV (2% of its depth), and for one in ten by over 0.04 eV (9%). Its effect on the mass differed by under 4% of the mass for nine in ten.", "HSE06, a screened hybrid": {"k_mesh": "2×2×2, shifted off Γ", "spin": "It was run without spin.", "outcome": "Each dopant gives 1 free electron to the host's conduction band, or 1.2×10²¹ cm⁻³.", "undoped_gap_eV": 2.514, "gap_change_eV": 0.118, "conduction_edge": {"shift_eV": 0.115, "weight_kept_percent": 84, "on_the_dopant_percent": 4.9, "split_between": [{"shift_eV": -2.133, "weight_percent": 12}, {"shift_eV": 0.115, "weight_percent": 84}]}, "valence_edge": {"shift_eV": -0.003, "weight_kept_percent": 80, "on_the_dopant_percent": 0.1, "split_between": [{"shift_eV": -0.032, "weight_percent": 41}, {"shift_eV": 0.028, "weight_percent": 38}]}, "free_electrons": {"with_the_dopant": {"fermi_level_above_the_conduction_edge_eV": 1.018, "fermi_level_above_the_valence_edge_eV": 3.65, "absorption_edge's_rise_eV": 1.276, "optical_mass_in_electron_masses": 0.476, "unscreened_plasma_energy_eV": 1.85}, "undoped_in_a_uniform_background": {"gap_change_eV": -0.136, "fermi_level_above_the_conduction_edge_eV": 1.214, "absorption_edge's_rise_eV": 1.219, "optical_mass_in_electron_masses": 0.437, "unscreened_plasma_energy_eV": 1.93}, "undoped_with_rigid_bands": {"fermi_level_above_the_conduction_edge_eV": 1.175, "absorption_edge's_rise_eV": 1.316, "optical_mass_in_electron_masses": 0.447, "optical_mass_by_axis": {"across c": 0.453, "along c": 0.435}, "unscreened_plasma_energy_eV": 1.9, "states_at_the_fermi_level_per_eV_cm3": 1.9e+21}}, "band_at_the_fermi_surface": {"slope_over_the_undoped_band's": 0.94, "with_only_the_seven_nearest_put_down_to_the_array": 0.93, "with_the_array's_own_slowing": 0.9, "weight_kept_percent": 90, "on_the_dopant_percent": 2.2, "mostly_in_its_shell": "p", "on_the_replaced_atom_when_undoped_percent": 1.3}, "scattering_potential_for_electrons_eV_ang3": 150.0, "impurity_bands_in_the_gap": [{"mean_eV": 0.59, "range_eV": [0.38, 0.7], "filled_percent": 100, "on_the_dopant_percent": 16, "on_its_neighbours_percent": 64, "can_hold_electrons": 2}], "energies_looked_at_eV": [-1.1, 6.1]}, "r²SCAN, a meta-GGA": {"k_mesh": "4×4×4, shifted off Γ", "spin": "It was run without spin.", "outcome": "Each dopant gives 1 free electron to the host's conduction band, or 1.2×10²¹ cm⁻³.", "undoped_gap_eV": 1.232, "gap_change_eV": 0.277, "conduction_edge": {"shift_eV": 0.273, "weight_kept_percent": 76, "on_the_dopant_percent": 6.6, "split_between": [{"shift_eV": -1.123, "weight_percent": 17}, {"shift_eV": 0.273, "weight_percent": 76}]}, "valence_edge": {"shift_eV": -0.004, "weight_kept_percent": 82, "on_the_dopant_percent": 0.1, "split_between": [{"shift_eV": -0.029, "weight_percent": 42}, {"shift_eV": 0.022, "weight_percent": 40}]}, "free_electrons": {"with_the_dopant": {"fermi_level_above_the_conduction_edge_eV": 0.978, "fermi_level_above_the_valence_edge_eV": 2.487, "absorption_edge's_rise_eV": 1.389, "optical_mass_in_electron_masses": 0.512, "unscreened_plasma_energy_eV": 1.78}, "undoped_in_a_uniform_background": {"gap_change_eV": -0.025, "fermi_level_above_the_conduction_edge_eV": 1.222, "absorption_edge's_rise_eV": 1.332, "optical_mass_in_electron_masses": 0.469, "unscreened_plasma_energy_eV": 1.86}, "undoped_with_rigid_bands": {"fermi_level_above_the_conduction_edge_eV": 1.216, "absorption_edge's_rise_eV": 1.35, "optical_mass_in_electron_masses": 0.47, "optical_mass_by_axis": {"across c": 0.477, "along c": 0.457}, "unscreened_plasma_energy_eV": 1.86, "states_at_the_fermi_level_per_eV_cm3": 2e+21}, "rigid_bands'_change_with_spin_orbit_coupling": {"fermi_level's_depth_eV": 0.001, "optical_mass_percent": 0}}, "band_at_the_fermi_surface": {"slope_over_the_undoped_band's": 0.92, "with_only_the_seven_nearest_put_down_to_the_array": 0.91, "with_the_array's_own_slowing": 0.88, "weight_kept_percent": 90, "on_the_dopant_percent": 2.2, "mostly_in_its_shell": "p", "on_the_replaced_atom_when_undoped_percent": 1.2}, "scattering_potential_for_electrons_eV_ang3": 140.0, "impurity_bands_in_the_gap": [{"mean_eV": 0.34, "range_eV": [0.11, 0.44], "filled_percent": 100, "on_the_dopant_percent": 12, "on_its_neighbours_percent": 62, "can_hold_electrons": 2}], "energies_looked_at_eV": [-1.1, 5.0]}, "TASK, a meta-GGA made for band gaps": {"k_mesh": "4×4×4, shifted off Γ", "spin": "It was run without spin.", "outcome": "Each dopant gives 1 free electron to the host's conduction band, or 1.2×10²¹ cm⁻³.", "undoped_gap_eV": 2.069, "gap_change_eV": 0.16, "conduction_edge": {"shift_eV": 0.167, "weight_kept_percent": 85, "on_the_dopant_percent": 4.1, "split_between": [{"shift_eV": -1.889, "weight_percent": 10}, {"shift_eV": 0.167, "weight_percent": 85}]}, "valence_edge": {"shift_eV": 0.006, "weight_kept_percent": 81, "on_the_dopant_percent": 0.1, "split_between": [{"shift_eV": -0.023, "weight_percent": 42}, {"shift_eV": 0.037, "weight_percent": 39}]}, "free_electrons": {"with_the_dopant": {"fermi_level_above_the_conduction_edge_eV": 0.97, "fermi_level_above_the_valence_edge_eV": 3.199, "absorption_edge's_rise_eV": 1.268, "optical_mass_in_electron_masses": 0.5, "unscreened_plasma_energy_eV": 1.8}, "undoped_in_a_uniform_background": {"gap_change_eV": -0.068, "fermi_level_above_the_conduction_edge_eV": 1.15, "absorption_edge's_rise_eV": 1.22, "optical_mass_in_electron_masses": 0.458, "unscreened_plasma_energy_eV": 1.88}, "undoped_with_rigid_bands": {"fermi_level_above_the_conduction_edge_eV": 1.139, "absorption_edge's_rise_eV": 1.277, "optical_mass_in_electron_masses": 0.46, "optical_mass_by_axis": {"across c": 0.467, "along c": 0.446}, "unscreened_plasma_energy_eV": 1.88, "states_at_the_fermi_level_per_eV_cm3": 2e+21}}, "band_at_the_fermi_surface": {"slope_over_the_undoped_band's": 0.92, "with_only_the_seven_nearest_put_down_to_the_array": 0.91, "with_the_array's_own_slowing": 0.88, "weight_kept_percent": 90, "on_the_dopant_percent": 2.2, "mostly_in_its_shell": "p", "on_the_replaced_atom_when_undoped_percent": 1.2}, "scattering_potential_for_electrons_eV_ang3": 140.0, "impurity_bands_in_the_gap": [{"mean_eV": 0.34, "range_eV": [0.17, 0.43], "filled_percent": 100, "on_the_dopant_percent": 12, "on_its_neighbours_percent": 63, "can_hold_electrons": 2}], "energies_looked_at_eV": [-1.1, 5.7]}, "LAK, a meta-GGA made for gaps and bonding": {"k_mesh": "4×4×4, shifted off Γ", "spin": "It was run without spin.", "outcome": "Each dopant gives 1 free electron to the host's conduction band, or 1.2×10²¹ cm⁻³.", "undoped_gap_eV": 1.465, "gap_change_eV": 0.261, "conduction_edge": {"shift_eV": 0.26, "weight_kept_percent": 79, "on_the_dopant_percent": 5.9, "split_between": [{"shift_eV": -1.296, "weight_percent": 15}, {"shift_eV": 0.26, "weight_percent": 79}]}, "valence_edge": {"shift_eV": -0.001, "weight_kept_percent": 81, "on_the_dopant_percent": 0.1, "split_between": [{"shift_eV": -0.028, "weight_percent": 42}, {"shift_eV": 0.027, "weight_percent": 39}]}, "free_electrons": {"with_the_dopant": {"fermi_level_above_the_conduction_edge_eV": 0.963, "fermi_level_above_the_valence_edge_eV": 2.689, "absorption_edge's_rise_eV": 1.358, "optical_mass_in_electron_masses": 0.512, "unscreened_plasma_energy_eV": 1.78}, "undoped_in_a_uniform_background": {"gap_change_eV": -0.009, "fermi_level_above_the_conduction_edge_eV": 1.185, "absorption_edge's_rise_eV": 1.309, "optical_mass_in_electron_masses": 0.469, "unscreened_plasma_energy_eV": 1.86}, "undoped_with_rigid_bands": {"fermi_level_above_the_conduction_edge_eV": 1.181, "absorption_edge's_rise_eV": 1.315, "optical_mass_in_electron_masses": 0.469, "optical_mass_by_axis": {"across c": 0.475, "along c": 0.458}, "unscreened_plasma_energy_eV": 1.86, "states_at_the_fermi_level_per_eV_cm3": 2e+21}}, "band_at_the_fermi_surface": {"slope_over_the_undoped_band's": 0.92, "with_only_the_seven_nearest_put_down_to_the_array": 0.91, "with_the_array's_own_slowing": 0.87, "weight_kept_percent": 90, "on_the_dopant_percent": 2.3, "mostly_in_its_shell": "p", "on_the_replaced_atom_when_undoped_percent": 1.2}, "scattering_potential_for_electrons_eV_ang3": 140.0, "impurity_bands_in_the_gap": [{"mean_eV": 0.38, "range_eV": [0.17, 0.47], "filled_percent": 100, "on_the_dopant_percent": 12, "on_its_neighbours_percent": 63, "can_hold_electrons": 2}], "energies_looked_at_eV": [-1.1, 5.2]}, "agreement": "The methods agree on the number of free carriers. At the undoped lattice the gap widens in HSE06, r²SCAN, TASK and LAK. Against the rigid bands', the optical mass changes by no more than 8% in HSE06, and rises in r²SCAN, TASK and LAK. That difference may be due to the correction for the array, rather than to the functionals."}, "run_times": ["PBEsol relaxation of a doped cell in VASP, 12 runs (32 to 72 atoms): 170 to 1,155 s each on 8 vCPUs (AMD EPYC).", "r²SCAN relaxation of a doped cell in VASP, 7 runs (32 to 72 atoms): 1,256 to 9,288 s each on 32 vCPUs (AMD EPYC, Intel Xeon).", "r²SCAN relaxation of a doped cell in VASP, 6 runs (32 atoms): 607 to 2,856 s each on 16 vCPUs (AMD EPYC).", "r²SCAN bands of the doped cell in VASP (72 atoms): 1,469 s on 32 vCPUs (AMD EPYC).", "r²SCAN stress of the doped cell in VASP (72 atoms): 1,895 s on 32 vCPUs (AMD EPYC).", "r²SCAN stress of the undoped cell in VASP (72 atoms): 1,327 s on 16 vCPUs (AMD EPYC).", "r²SCAN bands of the undoped cell in VASP (72 atoms): 397 s on 32 vCPUs (AMD EPYC).", "r²SCAN bands of the undoped cell with carriers in a uniform background in VASP (72 atoms): 631 s on 32 vCPUs (AMD EPYC).", "TASK bands of the doped cell in VASP (72 atoms): 1,591 s on 32 vCPUs (AMD EPYC).", "TASK bands of the undoped cell in VASP (72 atoms): 701 s on 32 vCPUs (AMD EPYC).", "TASK bands of the undoped cell with carriers in a uniform background in VASP (72 atoms): 795 s on 32 vCPUs (AMD EPYC).", "LAK bands of the doped cell in VASP (72 atoms): 1,118 s on 32 vCPUs (AMD EPYC).", "LAK bands of the undoped cell in VASP (72 atoms): 556 s on 32 vCPUs (AMD EPYC).", "LAK bands of the undoped cell with carriers in a uniform background in VASP (72 atoms): 616 s on 32 vCPUs (AMD EPYC).", "HSE06 bands of the doped cell in VASP (72 atoms): 5,067 s on 32 vCPUs (AMD EPYC).", "HSE06 bands of the undoped cell in VASP (72 atoms): 3,887 s on 32 vCPUs (Intel Xeon).", "HSE06 bands of the undoped cell with carriers in a uniform background in VASP (72 atoms): 5,022 s on 32 vCPUs (AMD EPYC)."]}